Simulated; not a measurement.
{"formula": "C26H18Mn4N20O10", "space_group": "P-1", "property": "band gap", "method": {"name": "HSE06, without phonons or spin–orbit coupling", "program": "dft", "known_error": "In our tests on 44 magnetic insulators of 3d metals, HSE06 missed the measured gap, mostly an edge of absorption, by 0.7 eV on average, and was usually too wide."}, "notes": ["HSE06 can hold up moments and open a false gap in a compound that is really a metal, as many with one d electron or a mixed valence are.", "Coordinates of k are in the reciprocal axes of the conventional cell.", "The remaining notes are on the crystal's structure and ground state.", "r²SCAN makes azides too stable beside N₂. So an azide can seem stable though the real one would release energy by giving off N₂.", "Without a U, r²SCAN+rVV10 can turn an insulating salt or complex with moments into a metal.", "r²SCAN+rVV10 can give a metal moments that are too large, or that the real one lacks, and can choose the wrong order."], "caution": "The crystal's structure or ground state is in some doubt; see the notes after the results.", "structure": {"cell": {"a": 8.005, "b": 10.018, "c": 10.733, "alpha": 102.69, "beta": 97.82, "gamma": 104.32}, "sites": [["Mn", "1a", 0, 0, 0], ["Mn", "1e", 0.5, 0.5, 0], ["Mn", "2i", 0.1559, 0.6728, 0.8654], ["C", "2i", 0.0328, 0.8218, 0.421], ["C", "2i", 0.0643, 0.9601, 0.5021], ["C", "2i", 0.1171, 0.2134, 0.2719], ["C", "2i", 0.1563, 0.7488, 0.4279], ["C", "2i", 0.2285, 0.0183, 0.5879], ["C", "2i", 0.2655, 0.3731, 0.4953], ["C", "2i", 0.2701, 0.2723, 0.3849], ["C", "2i", 0.35, 0.944, 0.5888], ["C", "2i", 0.3849, 0.5144, 0.7269], ["C", "2i", 0.4002, 0.4146, 0.6053], ["C", "2i", 0.4138, 0.2182, 0.3816], ["C", "2i", 0.4527, 0.7411, 0.5085], ["C", "2i", 0.4589, 0.6436, 0.3958], ["O", "2i", -0.0129, 0.2619, 0.2764], ["O", "2i", 0.1293, 0.1131, 0.1819], ["O", "2i", 0.2406, 0.5444, 0.7234], ["O", "2i", 0.3914, 0.8489, 0.8722], ["O", "2i", 0.4879, 0.4411, 0.1764], ["N", "2i", 0.0894, 0.4974, 0.1525], ["N", "2i", 0.0947, 0.8229, 0.0295], ["N", "2i", 0.1794, 0.5375, 0.0841], ["N", "2i", 0.1987, 0.8461, 0.1294], ["N", "2i", 0.2615, 0.083, 0.9421], ["N", "2i", 0.2737, 0.5819, 0.0171], ["N", "2i", 0.2904, 0.1905, 0.9096], ["N", "2i", 0.2991, 0.8647, 0.2234], ["N", "2i", 0.3152, 0.8097, 0.5099], ["N", "2i", 0.3175, 0.296, 0.8769], ["H", "2i", 0.0879, 0.2324, 0.6503], ["H", "2i", 0.1321, 0.6417, 0.3674], ["H", "2i", 0.1548, 0.4167, 0.4974], ["H", "2i", 0.267, 0.1248, 0.6529], ["H", "2i", 0.3597, 0.6144, 0.3078], ["H", "2i", 0.361, 0.9393, 0.8946], ["H", "2i", 0.4175, 0.1448, 0.2926], ["H", "2i", 0.4794, 0.9909, 0.6499], ["H", "2i", 0.5083, 0.8644, 0.923]], "relaxed_in": "r²SCAN+rVV10", "starting_structure": "a measured one from the Crystallography Open Database"}, "values": {"band_gap_eV": 0.41, "gap_type": "direct", "valence_top_at": "Γ", "conduction_bottom_at": "Γ", "least_direct_gap_eV": 0.41}, "ground_state": {"method": "r²SCAN+rVV10", "program": "dft", "energy_above_hull_meV_per_atom": 299, "band_gap_eV": 0.0, "magnetic_order": "ferrimagnetic", "kind_of_order_is_decided_in_this_method": false}, "notes_on_the_results": {"notes": ["Both edges belong to the minority spin.", "The valence bands are as high at the zone-boundary point k = (0.5, 0, 0), to within 0.01 eV.", "The conduction bands are as low at the zone-boundary point k = (0, 0, 0.5), to within 0.01 eV.", "The remaining notes are on the crystal's structure and ground state.", "The magnetic order is undecided, since the lowest states are too close to rank with confidence.", "The ground state's Fermi level lies about 0.7 eV above a gap of about 0.7 eV, with 8 electrons between them for every 78 atoms, and about 0.3 eV below a gap of about 1.1 eV, with 2 holes between them for every 78 atoms."]}, "run_times": {"this_property": ["HSE06 single point with band energies, 3 runs (78 atoms, 12 k-points, bands at 7 k-points, spin-polarised): 2.8 to 3.5 min each on 32 vCPUs (AMD EPYC), summing to 9.2 min.", "PBEsol+U single point, 2 runs (78 atoms, 4 k-points, spin-polarised): 10 to 13 s each on 16 vCPUs (AMD EPYC).", "PBEsol+U search for the lowest filling of the orbitals (78 atoms, 4 k-points, spin-polarised, light settings): 23 s on 16 vCPUs (AMD EPYC).", "Together these used 5.1 vCPU-hours."]}}